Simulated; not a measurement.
{"formula": "MnCuAu2", "space_group": "I4/mmm", "property": "relaxed structure and formation energy", "method": {"name": "r²SCAN", "program": "our DFT code", "known_error": "On magnetic metals in our tests, it missed measured formation enthalpies by 0.08 eV per atom and volumes by 2% on average. Its competing phases and elements may have used any of our builds. Put on one zero, their energies agreed within 0.13 meV per atom in nine of ten, but about one magnetic run in fifty ended in another state."}, "notes": ["A learned potential took the relaxation's first steps, and DFT finished it. No distortion of lower symmetry was looked for, except any that an order of spins or orbitals brings, so the crystal may be unstable against one.", "The values with spin–orbit coupling rest on a further run, with no atom moved and the spins started along c. All the others leave it out. In our tests on six compounds, our DFT code and VASP differed by 0.01 eV per atom on average in the coupling's effect on the formation energy.", "The hull is built from a list of measured and predicted phases of these elements, in the same method. Most of those were relaxed by a learned potential and then loosely by DFT, which in a few left the potential's cell as it was.", "In our tests the cohesive energies of 22 transition metals missed by 0.4 eV per atom on average, and a compound carries its elements' errors in proportion.", "The states at the Fermi level are averaged over about 0.1 eV.", "The formation energy is relative to antiferromagnetic δ-Mn (lower in r²SCAN than its usual form), fcc Cu and fcc Au.", "Our list of phases has no other structure of this formula, so none was compared.", "A non-collinear magnetic order, of which none was calculated, may be lower.", "r²SCAN can give a metal moments that are too large, or that the real one lacks, and can choose the wrong order."], "caution": "Some of these results are doubtful; see the notes after them.", "structure": {"cell": {"a": 4.164, "c": 7.151}, "sites": [["Mn", "2a", 0, 0, 0], ["Cu", "2b", 0, 0, 0.5], ["Au", "4d", 0, 0.5, 0.25]], "relaxed_in": "r²SCAN", "before_relaxation": {"source": "a calculated one from the Alexandria database", "space_group": "I4/mmm", "cell": {"a": 4.192, "c": 7.193}, "sites": [["Mn", "2a", 0, 0, 0], ["Cu", "2b", 0, 0, 0.5], ["Au", "4d", 0, 0.5, 0.25]]}}, "values": {"formation_energy_eV_per_atom": -0.191, "energy_above_hull_meV_per_atom": 34, "cohesive_energy_eV_per_atom": 3.68, "band_gap_eV": 0.0, "states_at_fermi_level_per_eV_per_atom": 0.31, "unenhanced_sommerfeld_coefficient_mJ_per_K2_per_mol_of_atoms": 0.74, "density_g_per_cm3": 13.73, "volume_Å3_per_atom": 15.5, "magnetic_order": "antiferromagnetic", "kind_of_order_is_decided_in_this_method": true, "net_moment_μB_per_formula_unit": 0.0, "formation_energy_with_spin_orbit_eV_per_atom": -0.205, "band_gap_with_spin_orbit_eV": 0.0, "states_at_fermi_level_with_spin_orbit_per_eV_per_atom": 0.32, "dimensions_of_bonding": 3, "is_polar": false, "nearest_neighbours_Å": {"Cu–Au": 2.74, "Mn–Au": 2.74}, "neighbours": {"Mn": "8 Au at 2.74 Å and 4 Cu at 2.94 Å [cuboctahedron]", "Cu": "8 Au at 2.74 Å and 4 Mn at 2.94 Å [cuboctahedron]", "Au": "4 Mn at 2.74 Å, 4 Cu at 2.74 Å and 4 Au at 2.94 Å [cuboctahedron]"}, "lowest_mixture_of_other_formulas": [{"formula": "MnAu2", "space_group": "I4/mmm", "share_of_atoms": 0.75, "formation_energy_eV_per_atom": -0.299, "structure_is_from": "the Materials Project"}, {"formula": "Cu", "share_of_atoms": 0.25}], "energy_above_that_mixture_meV_per_atom": 34}, "notes_on_the_results": {"notes": ["In its magnetic order, a distortion strains the crystal by up to 0.4%, which is averaged out in the structure that is given."]}, "run_times": {"relaxation_and_ground_state": ["The learned potential PET-OMat, first guess at the structure, which DFT may not use (4 atoms): 7 s on 4 vCPUs (AMD EPYC).", "Our DFT code, r²SCAN single point, 9 runs (spin-polarised): from 6 s (4 atoms, 600 k-points, light settings) to 44 s (8 atoms, 300 k-points, light settings) on 4 vCPUs, summing to 2.8 min.", "Our DFT code, r²SCAN single point, 2 runs (spin-polarised): 18 s (16 atoms, 144 k-points, light settings) and 67 s (8 atoms, 1,728 k-points) on 16 vCPUs (Intel Xeon).", "Our DFT code, r²SCAN relaxation (4 atoms, 600 k-points, spin-polarised, 19 steps): 67 s on 4 vCPUs (Intel Xeon).", "Our DFT code, r²SCAN relaxation, 3 runs (spin-polarised): from 16 s (4 atoms, 3,456 k-points, 9 steps) to 2.3 min (8 atoms, 1,728 k-points, 5 steps) on 16 vCPUs, summing to 3.0 min.", "Our DFT code, r²SCAN single point with band energies (8 atoms, 1,728 k-points, bands at 477 k-points, spin-polarised): 44 s on 16 vCPUs (AMD EPYC).", "Our DFT code, r²SCAN single point with density of states (8 atoms, 192 k-points, 1,536-point k-mesh for the density of states, spin-polarised): 14 s on 16 vCPUs (Intel Xeon).", "Our DFT code, r²SCAN+SOC single point with density of states (8 atoms, 192 k-points, 1,536-point k-mesh for the density of states): 68 s on 16 vCPUs (AMD EPYC).", "Together these used 2.0 vCPU-hours."]}}